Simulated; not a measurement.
{"formula": "CuC2N3", "space_group": "Cmcm", "property": "Raman spectrum", "method": {"name": "harmonic modes at Γ, from force constants by displacements in r²SCAN+rVV10, and Born charges and Raman tensors by perturbation theory in r²SCAN, with Placzek's formula for a powder's areas at 532 nm and 300 K, off resonance", "program": "The DFT code, with our own scripts for the modes, their symmetries and their areas", "known_error": "In our tests on 40 insulators, half of 110 measured Raman lines were met within 1.4%, and nine in ten within 7%; the line of largest area was the one that is measured strongest in 8 of 10 crystals (whose spectra we took from memory), and no efficiency was set against a measured one."}, "notes": ["Strongest means of largest area. Widths aren't calculated, and a narrow line may stand taller.", "Only a few kinds of bond are examined in naming a mode's motion, so it may also stretch others.", "The remaining notes are on the crystal's structure and ground state.", "The gap in r²SCAN+rVV10 is typically 20 to 30% too narrow, by our tests."], "caution": "Some of these results are doubtful; see the notes after them.", "structure": {"cell": {"a": 3.37, "b": 5.791, "c": 15.611}, "sites": [["Cu", "4a", 0, 0, 0], ["C", "8f", 0, 0.1842, 0.1767], ["N", "4c", 0, 0.2846, 0.25], ["N", "8f", 0, 0.1197, 0.1059]], "relaxed_in": "r²SCAN+rVV10", "starting_structure": "a calculated one from the Materials Cloud three-dimensional crystals database, as copied in the data set Massive Atomic Diversity"}, "values": {"lines_allowed_by_symmetry": 15, "strongest_line_cm-1": 2351, "strongest_line_percent_of_area": 49, "strongest_line_efficiency_1e-9_per_cm_per_sr": 3500, "total_efficiency_1e-9_per_cm_per_sr": 7100, "lines": [{"frequency_cm-1": 15, "symmetry": "B1g", "area_percent_of_strongest": null, "kinetic_energy_and_motion": "N 65%, C 35%; shifts C₂N₃ groups"}, {"frequency_cm-1": 93, "symmetry": "B2g", "area_percent_of_strongest": 5, "kinetic_energy_and_motion": "N 83%, C 17%; turns C₂N₃ groups"}, {"frequency_cm-1": 117, "symmetry": "Ag", "area_percent_of_strongest": 1, "kinetic_energy_and_motion": "N 70%, C 30%; shifts C₂N₃ groups"}, {"frequency_cm-1": 117, "symmetry": "B1g", "area_percent_of_strongest": 1, "kinetic_energy_and_motion": "N 99%; turns C₂N₃ groups"}, {"frequency_cm-1": 127, "symmetry": "B3g", "area_percent_of_strongest": 6, "kinetic_energy_and_motion": "N 82%, C 18%; turns C₂N₃ groups"}, {"frequency_cm-1": 254, "symmetry": "Ag", "area_percent_of_strongest": 54, "kinetic_energy_and_motion": "N 81%, C 19%; bends C₂N₃ groups"}, {"frequency_cm-1": 360, "symmetry": "B3g", "area_percent_of_strongest": 1, "kinetic_energy_and_motion": "N 64%, C 36%; shifts C₂N₃ groups"}, {"frequency_cm-1": 458, "symmetry": "B1g", "area_percent_of_strongest": "<1", "kinetic_energy_and_motion": "C 64%, N 36%; bends C₂N₃ groups"}, {"frequency_cm-1": 479, "symmetry": "B3g", "area_percent_of_strongest": 2, "kinetic_energy_and_motion": "C 81%, N 19%; bends C₂N₃ groups"}, {"frequency_cm-1": 498, "symmetry": "B2g", "area_percent_of_strongest": "<1", "kinetic_energy_and_motion": "C 83%, N 17%; bends C₂N₃ groups"}, {"frequency_cm-1": 632, "symmetry": "Ag", "area_percent_of_strongest": 14, "kinetic_energy_and_motion": "C 62%, N 38%; bends C₂N₃ groups"}, {"frequency_cm-1": 1017, "symmetry": "Ag", "area_percent_of_strongest": 19, "kinetic_energy_and_motion": "N 78%, C 22%; stretches C–N symmetrically"}, {"frequency_cm-1": 1489, "symmetry": "B3g", "area_percent_of_strongest": "<1", "kinetic_energy_and_motion": "N 99%; stretches C–N antisymmetrically"}, {"frequency_cm-1": 2351, "symmetry": "Ag", "area_percent_of_strongest": 100, "kinetic_energy_and_motion": "C 66%, N 34%; stretches C–N"}, {"frequency_cm-1": 2397, "symmetry": "B3g", "area_percent_of_strongest": 1, "kinetic_energy_and_motion": "C 63%, N 37%; stretches C–N"}], "optical_modes_by_where_symmetry_allows_them": {"Raman": "5Ag + 3B1g + 2B2g + 5B3g", "infrared": "6B1u + 6B2u + 3B3u", "neither Raman nor infrared": "3Au"}, "mean_electronic_permittivity": 4.4}, "ground_state": {"method": "r²SCAN+rVV10", "program": "dft", "energy_above_hull_meV_per_atom": 346, "magnetic_order": "none"}, "notes_on_the_results": {"notes": ["Its lines under 50 cm⁻¹ aren't counted among the strongest, in the shares or in the efficiencies. They lie close to the laser's own line, and their areas go nearly as the inverse square of an unsure frequency. As calculated, and in percent of the strongest line above 50 cm⁻¹, the area is 9 at 15 cm⁻¹.", "In the vibration at 2351 cm⁻¹, with the largest move of an atom taken as 0.1 Å, the first-order changes of length include −0.10 to +0.17 Å for C–N (1.17 to 1.28 Å long, and changing most at 1.17) and −0.07 Å for Cu–N (1.79 Å long).", "For the three strongest lines above 50 cm⁻¹, the sites with at least 15% of the kinetic energy are: C (66%) and N2 (34%) in the Ag line at 2351 cm⁻¹; N2 (43%), N1 (37%) and C (19%) in the Ag line at 254 cm⁻¹; N2 (52%), N1 (26%) and C (22%) in the Ag line at 1017 cm⁻¹. An element's sites are numbered in the structure's order.", "With a least direct gap of only 2.40 eV in r²SCAN+rVV10, the Raman strengths are rough, and in our test a gap of 1.2 eV gave ZnO the wrong strongest line. They grow fast as a gap narrows, so any error in the gap shows in them, and a laser of 2.33 eV that is near the real gap, or above it, gives other strengths, by resonance.", "The lowest frequency is too near zero to tell whether the crystal would distort, since for such a vibration a real one under 20 cm⁻¹ can't be told from an imaginary one.", "In its harmonic spectrum, by frozen waves, a mode at Γ or on the zone's boundary is too soft, beside the calculation's noise, to be sure of its frequency or that it's real."]}, "run_times": {"this_property": ["r²SCAN+rVV10 finite-difference Γ-point phonons with their ground state (12 atoms, 128 k-points): 36 s on 16 vCPUs (AMD EPYC).", "r²SCAN DFPT permittivity and Born charges with their ground state (12 atoms, 128 k-points, further k-points of its own for the field's response): 31 s on 4 vCPUs (AMD EPYC 9R45).", "r²SCAN DFPT Raman tensors and χ⁽²⁾ with their ground state (12 atoms, 98 k-points, 300-point k-mesh for the density and further k-points of its own for the field's response): 62 s on 16 vCPUs (AMD EPYC).", "Together these used 28 vCPU-minutes."]}}